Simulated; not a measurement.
{"formula": "MnPd2F8", "space_group": "C2/c", "property": "band gap and magnetic moments under pressure", "method": {"name": "r²SCAN+U (U = 1.7 eV on Mn), from cells of slightly less and more volume with the shape and atoms relaxed, at 0 K", "program": "dft", "known_error": "In our tests of r²SCAN on nine mostly stiff crystals without moments, the gap's dE/d ln V was on average 1.0 eV from the measured one and its dE/dP 7 meV per GPa, though a soft crystal's error per GPa can be many times that, and those tests say nothing of a magnet's slopes."}, "notes": ["The remaining notes are on the crystal's structure and ground state.", "r²SCAN+U can choose the wrong magnetic order, or give one to a crystal that really has none."], "caution": "Some of these results are doubtful; see the notes after them.", "values": {"gap_slope_with_pressure_meV_per_GPa": 32.3, "gap_slope_with_log_volume_eV": -0.59, "least_direct_gap_slope_with_log_volume_eV": -0.49, "log_moment_slope_with_log_volume": 0.04, "hydrostatic_bulk_modulus_GPa": 18.1}, "structure": {"cell": {"a": 10.392, "b": 8.447, "c": 7.42, "beta": 110.6}, "sites": [["Mn", "4e", 0, 0.1664, 0.25], ["Pd", "8f", 0.134, 0.4924, 0.5857], ["F", "8f", 0.1215, 0.2728, 0.5069], ["F", "8f", 0.1297, 0.0135, 0.2912], ["F", "8f", 0.1377, 0.4158, 0.8404], ["F", "8f", 0.138, 0.2905, 0.1716]], "relaxed_in": "r²SCAN+U (U = 1.7 eV on Mn)", "starting_structure": "a calculated one from the Alexandria database"}, "ground_state": {"method": "r²SCAN+U", "program": "dft", "energy_above_hull_meV_per_atom": 113, "band_gap_eV": 0.62, "magnetic_order": "antiferromagnetic"}, "notes_on_the_results": {"notes": ["With 2% less and more volume (steps of 0.02 in ln V), and the shape and atoms relaxed, in the same magnetic order, the pressure changes by +0.38 and −0.35 GPa, which is a bulk modulus of 18.1 GPa. Each 1% of volume changes a by −0.07%, b by 0.96% and c by 0.07%, and the angles too.", "The r²SCAN+U gap changes by +13 meV when squeezed and by −10 meV when stretched, so dE/d ln V is −0.59 eV and dE/dP is 32.3 meV per GPa.", "The least direct gap changes by +11 meV when squeezed and by −9 meV when stretched, so its dE/d ln V is −0.49 eV and its dE/dP is 26.8 meV per GPa.", "The integral of the spin density's size, which is 0.46 μB per atom, changes by −0.08% when squeezed and by +0.08% when stretched, so d ln m/d ln V is 0.04.", "A slope of under 1 eV in the volume is within the method's error, so even its sign is unsure.", "The remaining notes are on the crystal's structure and ground state.", "In its magnetic order, a distortion shifts atoms by up to 0.02 Å, which is averaged out in the structure that is given.", "The crystal has moments on Pd, which has no U, and in our tests on such compounds the gap in r²SCAN+U was typically a third of HSE06's."]}, "run_times": {"this_property": ["r²SCAN+U relaxation in a fixed cell, 11 runs (44 atoms, 80 k-points, spin-polarised): from 1.9 min (3 steps) to 9.7 min (6 steps) on 16 vCPUs, summing to 56 min.", "r²SCAN+U single point with band energies, 3 runs (44 atoms, 80 k-points, bands at 41 k-points, spin-polarised): 64 s to 4.1 min each on 16 vCPUs (Intel Xeon), summing to 7.8 min.", "Together these used 17 vCPU-hours."]}}